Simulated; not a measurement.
{"formula": "PdIrSe4", "space_group": "P2/m", "property": "one free layer's structure and bands, and the energy to peel it off the crystal", "method": {"name": "r²SCAN+rVV10", "program": "dft", "known_error": "Layers with moments or a Hubbard U are all but untested against measurement, and in our tests of r²SCAN+rVV10 on others its exfoliation energies lay within the wide scatter of measurements for three crystals and 35% under the one measurement for a fourth, and of gapless layers only graphene has been compared, whose work function it put 0.3 eV too low."}, "notes": ["Energies are for each Å² that the layer has in the crystal.", "The layer's values leave out spin–orbit coupling.", "r²SCAN can give a metal moments that the real one lacks, so the layer's may be false, and so may the bands that it has with them.", "The shortest contact between the crystal's layers is Se–Se.", "The layer was relaxed with about 14 Å of vacuum between its images, keeping its symmetry, and wasn't tested for distortions or unstable vibrations. Its cell is converged to about 0.3% by its stress, with any steps made between relaxations in fixed cells.", "The space group and the ground state are the bulk crystal's, as are the sizes of the errors in the later notes, though their warnings about the method hold for the layer too."], "caution": "Some of these results are doubtful; see the notes after them.", "structure": {"free_layer": {"layer_group_in_its_standard_setting": "p2/m11", "cell": {"a": 3.65, "b": 6.24, "gamma": 90.0}, "columns": ["element", "x", "y", "height_Å", "moment_within_its_sphere_μB"], "atoms": [["Pd", 0.0, 0.0, 0.0, -0.03], ["Ir", 0.5, 0.5, 0.0, 0.34], ["Se", 0.0, 0.3395, -1.36, 0.11], ["Se", 0.5, 0.8326, -1.358, 0.09], ["Se", 0.5, 0.1674, 1.358, 0.09], ["Se", 0.0, 0.6605, 1.36, 0.11]], "relaxed_in": "r²SCAN+rVV10"}, "bulk_crystal": {"cell": {"a": 4.973, "b": 3.723, "c": 6.447, "beta": 92.32}, "sites": [["Pd", "1a", 0, 0, 0], ["Ir", "1f", 0, 0.5, 0.5], ["Se", "2m", 0.2661, 0, 0.3563], ["Se", "2n", 0.2516, 0.5, 0.8377]], "relaxed_in": "r²SCAN+rVV10", "starting_structure": "a calculated one from the Alexandria database"}}, "values": {"exfoliation_energy_meV_per_Å2": 45.6, "exfoliation_energy_meV_per_atom": 183, "layer_band_gap_eV": 0.0, "layer_states_at_fermi_level_per_eV_per_atom": 0.63, "layer_gap_of_one_spin_eV": 0.66, "layer_work_function_eV": 5.68, "layer_magnetic_order": "ferromagnetic", "layer_net_moment_μB_per_formula_unit": 0.99, "layer_thickness_between_outermost_nuclei_Å": 2.72, "layer_strain_when_freed_percent": {"least": -3.2, "greatest": -2.0}, "layer_spacing_in_the_crystal_Å": 4.97, "shortest_contact_between_layers_Å": 2.92}, "ground_state": {"method": "r²SCAN+rVV10", "program": "dft", "energy_above_hull_meV_per_atom": 15, "magnetic_order": "none"}, "notes_on_the_results": {"notes": ["The layer is a half-metal, whose Fermi level lies in the gap of one spin.", "Unlike the crystal, the free layer has moments, from a start with parallel spins, which alone was tried."]}, "run_times": {"this_property": ["r²SCAN+rVV10 single point, 13 runs (6 atoms): from 13 s (135 k-points, spin-polarised, cell with vacuum) to 32 s (1,890 k-points) on 16 vCPUs (AMD EPYC), summing to 4.7 min.", "r²SCAN+rVV10 single point (6 atoms, 135 k-points, cell with vacuum): 23 s on 4 vCPUs (AMD EPYC).", "r²SCAN+rVV10 relaxation in a fixed cell, 5 runs (6 atoms, 135 k-points, spin-polarised, cell with vacuum): from 17 s (4 steps) to 27 s (5 steps) on 16 vCPUs (AMD EPYC), summing to 1.8 min.", "r²SCAN+rVV10 single point with band energies, 3 runs (6 atoms, 135 k-points, spin-polarised, cell with vacuum): from 10 s (bands at 17 k-points) to 23 s (bands at 91 k-points) on 16 vCPUs (AMD EPYC), summing to 56 s.", "Together these used 2.0 vCPU-hours."]}}